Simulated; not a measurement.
{"material": "amorphous Zn₀.₈Mg₀.₂O₁ on GaN", "family": "amorphous insulators on GaN and silicon carbide", "design": {"channel": "GaN", "host": "Zn", "guest": "Mg", "share": 0.2, "nitrogen": 0}, "what": "one periodic stack of amorphous Zn₀.₈Mg₀.₂O₁ and GaN(0001), with two interfaces", "formula": "Ga120Mg15Zn60H18N120O84", "method": "Quenched from the melt with the learned potential PET-MAD, and partly relaxed in r²SCAN with the channel's inner planes held. The barriers use this stack's line-up, HSE06 edges for the channel, and dielectric-dependent PBE0 edges for the vibrating glass. The channel is two mirrored halves, whose backs are capped with hydrogen and face each other across a gap.", "check_against_measurements": {"summary": "Barriers for holes were compared with 18 photoemission values from three groups, mostly of simple oxides on GaN. A change of insulator within one group's values was 0.63 eV off, against 1.03 eV for predicting no change, but among the metal oxides alone it was hardly better than predicting no change. Barriers for electrons failed the same check (1.6 eV off, no better than no change), and oxynitrides, the interface's own dipole and the other properties are unchecked.", "properties": {"barrier for holes": {"bar": "missed, with an error in a change of 0.63 eV, where 0.5 was allowed and predicting no change gives 1.03", "least_change_taken_as_resolved": "0.65 eV"}}, "failed": {"barrier for electrons": "an error in a change of 1.63 eV, against a bar of 0.50 and 1.60 for predicting no change"}}, "known_limit": "Against 12 measured cases on GaN and SiC, ten of this method's conduction edges were within about 0.8 eV, as often high as low. MgO's was about 3 eV too low, and that of an oxide of Al and Ti 1.5 eV too high. So a change in the barrier for electrons between insulators was no better than predicting none.", "caveats": ["By our own rule, a cell is partly crystallised if its cations' strongest Bragg peak is over half a perfect crystal's. Glassy ones have 0.15 to 0.4 of it, and some lie between.", "The hybrid's gaps of these glasses can miss those of real films by about 2 eV either way. Silica's is 9.9 eV against a measured 8.9 (Afanas'ev and Stesmans, 2000), and MgO's barriers on GaN are 2.3 eV for holes and 0.1 for electrons, against a measured 1.2 and 2.8 (Supardan and colleagues, 2019)."], "against_photoemission": "This very pair wasn't compared. In the check's ZnO on GaN, the barrier for holes is 0.71 eV below one group's measured value. This design may miss by another amount.", "quench_ps": 14.1, "partly_crystallised": false, "strongest_bragg_peak_of_the_cations": 0.224, "barriers_ev": {"electrons": -0.259, "holes": 0.405}, "r2scan_gap_at_one_k_point_ev": 1.767, "largest_force_left_ev_angstrom": 0.08, "structure_from_learned_potential": {"lattice_angstrom": [[9.567, 5.524, 0.0], [-9.567, 5.524, 0.0], [0.0, 0.0, 50.759]], "sites_fractional": [["Ga", 0.9979, 0.4989, 0.5516], ["Ga", 0.1651, 0.8364, 0.5512], ["Ga", 0.9993, 0.0011, 0.5526], ["Ga", 0.1658, 0.3343, 0.5528], ["Ga", 0.3329, 0.667, 0.5521], ["Ga", 0.332, 0.1674, 0.5516], ["Ga", 0.4976, 0.5013, 0.5526], ["Ga", 0.6663, 0.8357, 0.5534], ["Ga", 0.4977, 0.0017, 0.5527], ["Ga", 0.6669, 0.3333, 0.5522], ["Ga", 0.8325, 0.6668, 0.5536], ["Ga", 0.8306, 0.1646, 0.5532], ["N", 0.1656, 0.6661, 0.5398], ["N", 0.3342, 0.0028, 0.5393], ["N", 0.1665, 0.169, 0.5398], ["N", 0.3315, 0.5001, 0.54], ["N", 0.4995, 0.8351, 0.5406], ["N", 0.5005, 0.3356, 0.5403], ["N", 0.665, 0.6684, 0.5407], ["N", 0.8308, 0.9997, 0.5402], ["N", 0.6655, 0.1661, 0.5402], ["N", 0.8323, 0.5002, 0.5399], ["N", 0.9961, 0.8331, 0.5399], ["N", 0.9977, 0.3311, 0.5404], ["Ga", 0.1666, 0.6665, 0.5014], ["Ga", 0.3338, 0.0005, 0.5012], ["Ga", 0.1665, 0.1669, 0.5015], ["Ga", 0.333, 0.4998, 0.5015], ["Ga", 0.5004, 0.8337, 0.5018], ["Ga", 0.5002, 0.3338, 0.5016], ["Ga", 0.6668, 0.6672, 0.502], ["Ga", 0.8329, 0.9999, 0.5018], ["Ga", 0.6667, 0.1665, 0.5016], ["Ga", 0.8332, 0.5004, 0.5015], ["Ga", 0.999, 0.8332, 0.5016], ["Ga", 0.9997, 0.3327, 0.5017], ["N", 0.0, 0.5, 0.489], ["N", 0.1667, 0.8333, 0.489], ["N", 0.0, 0.0, 0.489], ["N", 0.1667, 0.3333, 0.489], ["N", 0.3333, 0.6667, 0.489], ["N", 0.3333, 0.1667, 0.489], ["N", 0.5, 0.5, 0.489], ["N", 0.6667, 0.8333, 0.489], ["N", 0.5, 0.0, 0.489], ["N", 0.6667, 0.3333, 0.489], ["N", 0.8333, 0.6667, 0.489], ["N", 0.8333, 0.1667, 0.489], ["Ga", 0.0, 0.5, 0.4504], ["Ga", 0.1667, 0.8333, 0.4504], ["Ga", 0.0, 0.0, 0.4504], ["Ga", 0.1667, 0.3333, 0.4504], ["Ga", 0.3333, 0.6667, 0.4504], ["Ga", 0.3333, 0.1667, 0.4504], ["Ga", 0.5, 0.5, 0.4504], ["Ga", 0.6667, 0.8333, 0.4504], ["Ga", 0.5, 0.0, 0.4504], ["Ga", 0.6667, 0.3333, 0.4504], ["Ga", 0.8333, 0.6667, 0.4504], ["Ga", 0.8333, 0.1667, 0.4504], ["N", 0.1667, 0.6667, 0.4378], ["N", 0.3333, 1.0, 0.4378], ["N", 0.1667, 0.1667, 0.4378], ["N", 0.3333, 0.5, 0.4378], ["N", 0.5, 0.8333, 0.4378], ["N", 0.5, 0.3333, 0.4378], ["N", 0.6667, 0.6667, 0.4378], ["N", 0.8333, 1.0, 0.4378], ["N", 0.6667, 0.1667, 0.4378], ["N", 0.8333, 0.5, 0.4378], ["N", 0.0, 0.8333, 0.4378], ["N", 1.0, 0.3333, 0.4378], ["Ga", 0.1667, 0.6667, 0.3993], ["Ga", 0.3333, 1.0, 0.3993], ["Ga", 0.1667, 0.1667, 0.3993], ["Ga", 0.3333, 0.5, 0.3993], ["Ga", 0.5, 0.8333, 0.3993], ["Ga", 0.5, 0.3333, 0.3993], ["Ga", 0.6667, 0.6667, 0.3993], ["Ga", 0.8333, 1.0, 0.3993], ["Ga", 0.6667, 0.1667, 0.3993], ["Ga", 0.8333, 0.5, 0.3993], ["Ga", 0.0, 0.8333, 0.3993], ["Ga", 1.0, 0.3333, 0.3993], ["N", 0.0, 0.5, 0.3866], ["N", 0.1667, 0.8333, 0.3866], ["N", 0.0, 0.0, 0.3866], ["N", 0.1667, 0.3333, 0.3866], ["N", 0.3333, 0.6667, 0.3866], ["N", 0.3333, 0.1667, 0.3866], ["N", 0.5, 0.5, 0.3866], ["N", 0.6667, 0.8333, 0.3866], ["N", 0.5, 0.0, 0.3866], ["N", 0.6667, 0.3333, 0.3866], ["N", 0.8333, 0.6667, 0.3866], ["N", 0.8333, 0.1667, 0.3866], ["Ga", 0.0, 0.5, 0.3481], ["Ga", 0.1667, 0.8333, 0.3481], ["Ga", 0.0, 0.0, 0.3481], ["Ga", 0.1667, 0.3333, 0.3481], ["Ga", 0.3333, 0.6667, 0.3481], ["Ga", 0.3333, 0.1667, 0.3481], ["Ga", 0.5, 0.5, 0.3481], ["Ga", 0.6667, 0.8333, 0.3481], ["Ga", 0.5, 0.0, 0.3481], ["Ga", 0.6667, 0.3333, 0.3481], ["Ga", 0.8333, 0.6667, 0.3481], ["Ga", 0.8333, 0.1667, 0.3481], ["N", 0.1667, 0.6667, 0.3355], ["N", 0.3333, 1.0, 0.3355], ["N", 0.1667, 0.1667, 0.3355], ["N", 0.3333, 0.5, 0.3355], ["N", 0.5, 0.8333, 0.3355], ["N", 0.5, 0.3333, 0.3355], ["N", 0.6667, 0.6667, 0.3355], ["N", 0.8333, 1.0, 0.3355], ["N", 0.6667, 0.1667, 0.3355], ["N", 0.8333, 0.5, 0.3355], ["N", 0.0, 0.8333, 0.3355], ["N", 1.0, 0.3333, 0.3355], ["H", 0.3333, 1.0, 0.3154], ["H", 0.1667, 0.1667, 0.3154], ["H", 0.3333, 0.5, 0.3154], ["H", 0.5, 0.8333, 0.3154], ["H", 0.6667, 0.6667, 0.3154], ["H", 0.6667, 0.1667, 0.3154], ["H", 0.8333, 0.5, 0.3154], ["H", 0.0, 0.8333, 0.3154], ["H", 1.0, 0.3333, 0.3154], ["Ga", 0.0015, 0.5031, 1.0], ["Ga", 0.1669, 0.8363, 0.9996], ["Ga", 0.0026, 0.0104, 0.0003], ["Ga", 0.1692, 0.3373, 0.999], ["Ga", 0.3354, 0.6713, 0.9999], ["Ga", 0.3332, 0.1676, 0.0004], ["Ga", 0.5015, 0.5007, 0.0069], ["Ga", 0.6697, 0.8363, 0.9997], ["Ga", 0.5028, 0.0001, 0.9999], ["Ga", 0.6675, 0.3337, 0.9986], ["Ga", 0.8392, 0.6702, 0.9986], ["Ga", 0.8363, 0.1741, 0.9991], ["N", 0.1687, 0.6701, 0.0125], ["N", 0.3357, 0.0011, 0.0123], ["N", 0.1707, 0.1734, 0.0132], ["N", 0.3359, 0.5044, 0.0129], ["N", 0.5024, 0.8341, 0.0127], ["N", 0.5024, 0.3343, 0.0129], ["N", 0.6705, 0.6687, 0.0121], ["N", 0.833, 0.0045, 0.0123], ["N", 0.6672, 0.1684, 0.0125], ["N", 0.8327, 0.5012, 0.012], ["N", 0.0014, 0.8396, 0.0124], ["N", 0.0033, 0.3372, 0.0125], ["Ga", 0.1667, 0.6672, 0.051], ["Ga", 0.3336, 0.9996, 0.0509], ["Ga", 0.1671, 0.1676, 0.0512], ["Ga", 0.3315, 0.5003, 0.0518], ["Ga", 0.5003, 0.8336, 0.0511], ["Ga", 0.5006, 0.3314, 0.0519], ["Ga", 0.6695, 0.669, 0.0516], ["Ga", 0.8337, 0.0013, 0.0508], ["Ga", 0.667, 0.1668, 0.0508], ["Ga", 0.8331, 0.5, 0.0506], ["Ga", 0.0006, 0.8345, 0.0508], ["Ga", 0.0001, 0.3335, 0.0508], ["N", 0.0, 0.5, 0.0638], ["N", 0.1667, 0.8333, 0.0638], ["N", 0.0, 0.0, 0.0638], ["N", 0.1667, 0.3333, 0.0638], ["N", 0.3333, 0.6667, 0.0638], ["N", 0.3333, 0.1667, 0.0638], ["N", 0.5, 0.5, 0.0638], ["N", 0.6667, 0.8333, 0.0638], ["N", 0.5, 0.0, 0.0638], ["N", 0.6667, 0.3333, 0.0638], ["N", 0.8333, 0.6667, 0.0638], ["N", 0.8333, 0.1667, 0.0638], ["Ga", 0.0, 0.5, 0.1023], ["Ga", 0.1667, 0.8333, 0.1023], ["Ga", 0.0, 0.0, 0.1023], ["Ga", 0.1667, 0.3333, 0.1023], ["Ga", 0.3333, 0.6667, 0.1023], ["Ga", 0.3333, 0.1667, 0.1023], ["Ga", 0.5, 0.5, 0.1023], ["Ga", 0.6667, 0.8333, 0.1023], ["Ga", 0.5, 0.0, 0.1023], ["Ga", 0.6667, 0.3333, 0.1023], ["Ga", 0.8333, 0.6667, 0.1023], ["Ga", 0.8333, 0.1667, 0.1023], ["N", 0.1667, 0.6667, 0.1149], ["N", 0.3333, 1.0, 0.1149], ["N", 0.1667, 0.1667, 0.1149], ["N", 0.3333, 0.5, 0.1149], ["N", 0.5, 0.8333, 0.1149], ["N", 0.5, 0.3333, 0.1149], ["N", 0.6667, 0.6667, 0.1149], ["N", 0.8333, 1.0, 0.1149], ["N", 0.6667, 0.1667, 0.1149], ["N", 0.8333, 0.5, 0.1149], ["N", 0.0, 0.8333, 0.1149], ["N", 1.0, 0.3333, 0.1149], ["Ga", 0.1667, 0.6667, 0.1535], ["Ga", 0.3333, 1.0, 0.1535], ["Ga", 0.1667, 0.1667, 0.1535], ["Ga", 0.3333, 0.5, 0.1535], ["Ga", 0.5, 0.8333, 0.1535], ["Ga", 0.5, 0.3333, 0.1535], ["Ga", 0.6667, 0.6667, 0.1535], ["Ga", 0.8333, 1.0, 0.1535], ["Ga", 0.6667, 0.1667, 0.1535], ["Ga", 0.8333, 0.5, 0.1535], ["Ga", 0.0, 0.8333, 0.1535], ["Ga", 1.0, 0.3333, 0.1535], ["N", 0.0, 0.5, 0.1661], ["N", 0.1667, 0.8333, 0.1661], ["N", 0.0, 0.0, 0.1661], ["N", 0.1667, 0.3333, 0.1661], ["N", 0.3333, 0.6667, 0.1661], ["N", 0.3333, 0.1667, 0.1661], ["N", 0.5, 0.5, 0.1661], ["N", 0.6667, 0.8333, 0.1661], ["N", 0.5, 0.0, 0.1661], ["N", 0.6667, 0.3333, 0.1661], ["N", 0.8333, 0.6667, 0.1661], ["N", 0.8333, 0.1667, 0.1661], ["Ga", 0.0, 0.5, 0.2047], ["Ga", 0.1667, 0.8333, 0.2047], ["Ga", 0.0, 0.0, 0.2047], ["Ga", 0.1667, 0.3333, 0.2047], ["Ga", 0.3333, 0.6667, 0.2047], ["Ga", 0.3333, 0.1667, 0.2047], ["Ga", 0.5, 0.5, 0.2047], ["Ga", 0.6667, 0.8333, 0.2047], ["Ga", 0.5, 0.0, 0.2047], ["Ga", 0.6667, 0.3333, 0.2047], ["Ga", 0.8333, 0.6667, 0.2047], ["Ga", 0.8333, 0.1667, 0.2047], ["N", 0.1667, 0.6667, 0.2173], ["N", 0.3333, 1.0, 0.2173], ["N", 0.1667, 0.1667, 0.2173], ["N", 0.3333, 0.5, 0.2173], ["N", 0.5, 0.8333, 0.2173], ["N", 0.5, 0.3333, 0.2173], ["N", 0.6667, 0.6667, 0.2173], ["N", 0.8333, 1.0, 0.2173], ["N", 0.6667, 0.1667, 0.2173], ["N", 0.8333, 0.5, 0.2173], ["N", 0.0, 0.8333, 0.2173], ["N", 1.0, 0.3333, 0.2173], ["H", 0.3333, 1.0, 0.2374], ["H", 0.1667, 0.1667, 0.2374], ["H", 0.3333, 0.5, 0.2374], ["H", 0.5, 0.8333, 0.2374], ["H", 0.6667, 0.6667, 0.2374], ["H", 0.6667, 0.1667, 0.2374], ["H", 0.8333, 0.5, 0.2374], ["H", 0.0, 0.8333, 0.2374], ["H", 1.0, 0.3333, 0.2374], ["Zn", 0.3981, 0.2827, 0.7117], ["O", 0.4334, 0.4879, 0.8221], ["O", 0.0572, 0.9631, 0.686], ["Mg", 0.941, 0.3838, 0.8896], ["Zn", 0.6817, 0.8978, 0.7192], ["Zn", 0.8632, 0.9029, 0.6683], ["O", 0.3323, 0.1692, 0.5885], ["Zn", 0.8291, 0.3669, 0.9454], ["O", 0.3507, 0.5294, 0.6462], ["O", 0.8068, 0.6411, 0.5892], ["O", 0.4879, 0.8507, 0.6432], ["Zn", 0.0525, 0.5358, 0.6521], ["O", 0.8241, 0.1626, 0.5903], ["Mg", 0.8971, 0.7844, 0.7472], ["Zn", 0.0581, 0.8968, 0.8087], ["O", 0.0281, 0.9511, 0.772], ["O", 0.7575, 0.6122, 0.7747], ["O", 0.2342, 0.1244, 0.7282], ["Zn", 0.5381, 0.5904, 0.888], ["Zn", 0.7777, 0.4586, 0.7234], ["O", 0.3074, 0.998, 0.6422], ["O", 0.0178, 0.0458, 0.9643], ["O", 0.1372, 0.5384, 0.7377], ["Mg", 0.2606, 0.4613, 0.8427], ["Zn", 0.7268, 0.9907, 0.8821], ["O", 0.8473, 0.0429, 0.6438], ["O", 0.8632, 0.6884, 0.9628], ["Mg", 0.8278, 0.5433, 0.878], ["O", 0.5056, 0.989, 0.963], ["O", 0.4962, 0.0038, 0.59], ["Zn", 0.4981, 0.3353, 0.6029], ["Zn", 0.4249, 0.6451, 0.7982], ["O", 0.8228, 0.163, 0.8264], ["Mg", 0.1141, 0.6645, 0.7133], ["O", 0.1779, 0.6985, 0.6365], ["O", 0.9751, 0.2532, 0.762], ["O", 0.1151, 0.5283, 0.6869], ["O", 0.1575, 0.8333, 0.963], ["Zn", 0.4713, 0.4491, 0.6556], ["O", 0.9405, 0.8225, 0.9166], ["O", 0.1732, 0.1821, 0.6417], ["Zn", 0.0466, 0.087, 0.7116], ["Zn", 0.1857, 0.351, 0.8953], ["Zn", 0.0079, 0.3741, 0.7119], ["O", 0.3326, 0.6668, 0.5892], ["O", 0.8537, 0.5036, 0.643], ["O", 0.9403, 0.6384, 0.7344], ["O", 0.0502, 0.3697, 0.9179], ["Zn", 0.8013, 0.3252, 0.6605], ["Zn", 0.7271, 0.7144, 0.8006], ["Zn", 0.025, 0.2039, 0.656], ["Zn", 0.6043, 0.1614, 0.7082], ["O", 0.5211, 0.3331, 0.6392], ["O", 0.3953, 0.0295, 0.9193], ["Zn", 0.9649, 0.2705, 0.8011], ["Mg", 0.9961, 0.6488, 0.9401], ["O", 0.9045, 0.0072, 0.8663], ["O", 0.0034, 0.0245, 0.5879], ["Zn", 0.7597, 0.7288, 0.9364], ["O", 0.071, 0.3772, 0.8618], ["O", 0.0031, 0.5077, 0.9639], ["Zn", 0.7852, 0.7945, 0.8546], ["O", 0.0645, 0.2531, 0.6947], ["O", 0.9742, 0.3389, 0.6422], ["O", 0.334, 0.6686, 0.9631], ["Zn", 0.6817, 0.0021, 0.9484], ["Zn", 0.5297, 0.5663, 0.7191], ["O", 0.6031, 0.0475, 0.8657], ["Mg", 0.8899, 0.532, 0.773], ["O", 0.2466, 0.9634, 0.8022], ["O", 0.7411, 0.0147, 0.7742], ["O", 0.1348, 0.2808, 0.8174], ["O", 0.3229, 0.6841, 0.8294], ["Zn", 0.0348, 0.8983, 0.9501], ["Zn", 0.9766, 0.9934, 0.9001], ["O", 0.6139, 0.7864, 0.8136], ["Zn", 0.8302, 0.4939, 0.6042], ["O", 0.9362, 0.8475, 0.6389], ["O", 0.2573, 0.8336, 0.6968], ["Zn", 0.6622, 0.1634, 0.6073], ["Mg", 0.1619, 0.5094, 0.945], ["Zn", 0.2086, 0.2055, 0.9478], ["O", 0.6647, 0.3257, 0.5893], ["Zn", 0.2291, 0.0809, 0.7654], ["O", 0.8198, 0.38, 0.8609], ["Zn", 0.136, 0.6879, 0.8888], ["O", 0.5744, 0.614, 0.9251], ["O", 0.6782, 0.8617, 0.6817], ["Mg", 0.436, 0.1362, 0.8068], ["Zn", 0.8452, 0.9915, 0.6078], ["Zn", 0.491, 0.1589, 0.9483], ["O", 0.3487, 0.4776, 0.8777], ["O", 0.4493, 0.1579, 0.6932], ["O", 0.831, 0.1884, 0.9626], ["Zn", 0.3396, 0.6389, 0.7447], ["O", 0.3758, 0.7722, 0.7735], ["Zn", 0.3055, 0.8314, 0.66], ["Zn", 0.1668, 0.1706, 0.6048], ["Zn", 0.8324, 0.6599, 0.6449], ["O", 0.6666, 0.8278, 0.9633], ["O", 0.166, 0.3437, 0.5901], ["O", 0.488, 0.5, 0.5897], ["Zn", 0.5308, 0.7135, 0.6573], ["Zn", 0.2344, 0.4474, 0.6791], ["O", 0.0259, 0.6493, 0.8614], ["O", 0.6546, 0.3194, 0.9624], ["Zn", 0.5558, 0.4385, 0.8403], ["Zn", 0.4882, 0.6761, 0.9474], ["Zn", 0.923, 0.0477, 0.7632], ["Mg", 0.6668, 0.9981, 0.6567], ["O", 0.8702, 0.9359, 0.7298], ["Zn", 0.9906, 0.3279, 0.6047], ["O", 0.1864, 0.357, 0.9633], ["Zn", 0.1264, 0.9861, 0.6487], ["O", 0.9975, 0.4978, 0.5886], ["O", 0.8864, 0.8003, 0.8239], ["Zn", 0.4938, 0.0417, 0.8914], ["O", 0.9954, 0.4782, 0.7992], ["O", 0.8008, 0.3248, 0.7007], ["O", 0.5849, 0.4327, 0.7276], ["O", 0.5269, 0.719, 0.7318], ["O", 0.3423, 0.1756, 0.9645], ["O", 0.1752, 0.8383, 0.5864], ["O", 0.7952, 0.0361, 0.9173], ["O", 0.633, 0.0464, 0.7311], ["Mg", 0.774, 0.1916, 0.756], ["Zn", 0.3158, 0.9937, 0.6045], ["Zn", 0.5892, 0.3967, 0.7661], ["Zn", 0.1195, 0.4563, 0.7716], ["O", 0.6214, 0.79, 0.873], ["Zn", 0.6831, 0.9886, 0.8108], ["O", 0.5483, 0.2706, 0.8327], ["Zn", 0.3221, 0.8571, 0.9428], ["O", 0.6636, 0.8356, 0.5911], ["Zn", 0.2383, 0.9899, 0.7018], ["Mg", 0.1624, 0.6743, 0.6005], ["Zn", 0.4896, 0.8349, 0.6054], ["Zn", 0.3247, 0.5035, 0.6084], ["Zn", 0.3082, 0.3449, 0.7961], ["O", 0.1912, 0.6913, 0.9219], ["Zn", 0.4927, 0.7605, 0.8471], ["Zn", 0.5422, 0.9355, 0.7645], ["O", 0.4018, 0.25, 0.7797], ["Zn", 0.9899, 0.1833, 0.8473], ["O", 0.3984, 0.4381, 0.6926], ["Zn", 0.9894, 0.49, 0.8381], ["O", 0.8757, 0.492, 0.9136], ["O", 0.6425, 0.6368, 0.6428], ["O", 0.1234, 0.1701, 0.9133], ["O", 0.6455, 0.1568, 0.6463], ["Mg", 0.4711, 0.1613, 0.655], ["Zn", 0.9671, 0.187, 0.9362], ["O", 0.6842, 0.5823, 0.8653], ["Mg", 0.6595, 0.6643, 0.6044], ["O", 0.3104, 0.4921, 0.7736], ["Zn", 0.3316, 0.8415, 0.8062], ["Mg", 0.6854, 0.2157, 0.8423], ["O", 0.742, 0.3511, 0.7591], ["O", 0.523, 0.0189, 0.8031]]}, "structure_after_r2scan": {"lattice_angstrom": [[9.567, 5.524, 0.0], [-9.567, 5.524, 0.0], [0.0, 0.0, 50.759]], "sites_fractional": [["Ga", 0.9973, 0.4958, 0.5518], ["Ga", 0.1641, 0.8333, 0.5516], ["Ga", 0.9981, 0.9987, 0.5528], ["Ga", 0.1648, 0.3319, 0.553], ["Ga", 0.3324, 0.6643, 0.5525], ["Ga", 0.331, 0.1642, 0.5519], ["Ga", 0.4959, 0.4973, 0.5529], ["Ga", 0.6669, 0.8329, 0.5542], ["Ga", 0.497, 0.9986, 0.553], ["Ga", 0.6661, 0.33, 0.5526], ["Ga", 0.8309, 0.6626, 0.554], ["Ga", 0.8293, 0.1621, 0.5534], ["N", 0.1653, 0.6636, 0.54], ["N", 0.3332, 0.9997, 0.5395], ["N", 0.1659, 0.1667, 0.54], ["N", 0.3309, 0.4978, 0.5401], ["N", 0.4998, 0.8324, 0.541], ["N", 0.4997, 0.3326, 0.5405], ["N", 0.6639, 0.6651, 0.541], ["N", 0.8299, 0.997, 0.5403], ["N", 0.6639, 0.1634, 0.5401], ["N", 0.8315, 0.4972, 0.5401], ["N", 0.995, 0.8301, 0.5402], ["N", 0.9974, 0.3289, 0.5403], ["Ga", 0.1666, 0.6662, 0.5016], ["Ga", 0.3338, 0.0002, 0.5014], ["Ga", 0.1664, 0.1668, 0.5017], ["Ga", 0.333, 0.4996, 0.5017], ["Ga", 0.5006, 0.8335, 0.5021], ["Ga", 0.5002, 0.3335, 0.5018], ["Ga", 0.6666, 0.6669, 0.5023], ["Ga", 0.8326, 0.9995, 0.502], ["Ga", 0.6664, 0.1662, 0.5018], ["Ga", 0.8331, 0.5, 0.5017], ["Ga", 0.9988, 0.8327, 0.5019], ["Ga", 0.9996, 0.3324, 0.5018], ["N", 0.0, 0.5, 0.489], ["N", 0.1667, 0.8333, 0.489], ["N", 0.0, 0.0, 0.489], ["N", 0.1667, 0.3333, 0.489], ["N", 0.3333, 0.6667, 0.489], ["N", 0.3333, 0.1667, 0.489], ["N", 0.5, 0.5, 0.489], ["N", 0.6667, 0.8333, 0.489], ["N", 0.5, 0.0, 0.489], ["N", 0.6667, 0.3333, 0.489], ["N", 0.8333, 0.6667, 0.489], ["N", 0.8333, 0.1667, 0.489], ["Ga", 0.0, 0.5, 0.4504], ["Ga", 0.1667, 0.8333, 0.4504], ["Ga", 0.0, 0.0, 0.4504], ["Ga", 0.1667, 0.3333, 0.4504], ["Ga", 0.3333, 0.6667, 0.4504], ["Ga", 0.3333, 0.1667, 0.4504], ["Ga", 0.5, 0.5, 0.4504], ["Ga", 0.6667, 0.8333, 0.4504], ["Ga", 0.5, 0.0, 0.4504], ["Ga", 0.6667, 0.3333, 0.4504], ["Ga", 0.8333, 0.6667, 0.4504], ["Ga", 0.8333, 0.1667, 0.4504], ["N", 0.1667, 0.6667, 0.4378], ["N", 0.3333, 1.0, 0.4378], ["N", 0.1667, 0.1667, 0.4378], ["N", 0.3333, 0.5, 0.4378], ["N", 0.5, 0.8333, 0.4378], ["N", 0.5, 0.3333, 0.4378], ["N", 0.6667, 0.6667, 0.4378], ["N", 0.8333, 1.0, 0.4378], ["N", 0.6667, 0.1667, 0.4378], ["N", 0.8333, 0.5, 0.4378], ["N", 0.0, 0.8333, 0.4378], ["N", 1.0, 0.3333, 0.4378], ["Ga", 0.1667, 0.6667, 0.3993], ["Ga", 0.3333, 1.0, 0.3993], ["Ga", 0.1667, 0.1667, 0.3993], ["Ga", 0.3333, 0.5, 0.3993], ["Ga", 0.5, 0.8333, 0.3993], ["Ga", 0.5, 0.3333, 0.3993], ["Ga", 0.6667, 0.6667, 0.3993], ["Ga", 0.8333, 1.0, 0.3993], ["Ga", 0.6667, 0.1667, 0.3993], ["Ga", 0.8333, 0.5, 0.3993], ["Ga", 0.0, 0.8333, 0.3993], ["Ga", 1.0, 0.3333, 0.3993], ["N", 0.0, 0.5, 0.3866], ["N", 0.1667, 0.8333, 0.3866], ["N", 0.0, 0.0, 0.3866], ["N", 0.1667, 0.3333, 0.3866], ["N", 0.3333, 0.6667, 0.3866], ["N", 0.3333, 0.1667, 0.3866], ["N", 0.5, 0.5, 0.3866], ["N", 0.6667, 0.8333, 0.3866], ["N", 0.5, 0.0, 0.3866], ["N", 0.6667, 0.3333, 0.3866], ["N", 0.8333, 0.6667, 0.3866], ["N", 0.8333, 0.1667, 0.3866], ["Ga", 0.0, 0.5, 0.3481], ["Ga", 0.1667, 0.8333, 0.3481], ["Ga", 0.0, 0.0, 0.3481], ["Ga", 0.1667, 0.3333, 0.3481], ["Ga", 0.3333, 0.6667, 0.3481], ["Ga", 0.3333, 0.1667, 0.3481], ["Ga", 0.5, 0.5, 0.3481], ["Ga", 0.6667, 0.8333, 0.3481], ["Ga", 0.5, 0.0, 0.3481], ["Ga", 0.6667, 0.3333, 0.3481], ["Ga", 0.8333, 0.6667, 0.3481], ["Ga", 0.8333, 0.1667, 0.3481], ["N", 0.1667, 0.6667, 0.3355], ["N", 0.3333, 1.0, 0.3355], ["N", 0.1667, 0.1667, 0.3355], ["N", 0.3333, 0.5, 0.3355], ["N", 0.5, 0.8333, 0.3355], ["N", 0.5, 0.3333, 0.3355], ["N", 0.6667, 0.6667, 0.3355], ["N", 0.8333, 1.0, 0.3355], ["N", 0.6667, 0.1667, 0.3355], ["N", 0.8333, 0.5, 0.3355], ["N", 0.0, 0.8333, 0.3355], ["N", 1.0, 0.3333, 0.3355], ["H", 0.3333, 1.0, 0.3154], ["H", 0.1667, 0.1667, 0.3154], ["H", 0.3333, 0.5, 0.3154], ["H", 0.5, 0.8333, 0.3154], ["H", 0.6667, 0.6667, 0.3154], ["H", 0.6667, 0.1667, 0.3154], ["H", 0.8333, 0.5, 0.3154], ["H", 0.0, 0.8333, 0.3154], ["H", 1.0, 0.3333, 0.3154], ["Ga", 0.0019, 0.5019, 0.0], ["Ga", 0.1677, 0.8347, 0.9993], ["Ga", 0.0017, 0.0088, 0.0003], ["Ga", 0.17, 0.3361, 0.9992], ["Ga", 0.3358, 0.6704, 0.9995], ["Ga", 0.3331, 0.1659, 0.0001], ["Ga", 0.5011, 0.5003, 0.0064], ["Ga", 0.67, 0.8388, 0.9985], ["Ga", 0.502, 0.9989, 0.9997], ["Ga", 0.6664, 0.3315, 0.9985], ["Ga", 0.8381, 0.6676, 0.9988], ["Ga", 0.8364, 0.1724, 0.9997], ["N", 0.1693, 0.6692, 0.0125], ["N", 0.3353, 0.9999, 0.0124], ["N", 0.1705, 0.1712, 0.0131], ["N", 0.3357, 0.5039, 0.013], ["N", 0.5026, 0.8333, 0.0126], ["N", 0.5018, 0.3336, 0.0128], ["N", 0.6704, 0.6698, 0.0114], ["N", 0.8333, 0.0035, 0.0124], ["N", 0.6671, 0.1671, 0.0126], ["N", 0.8323, 0.4993, 0.0121], ["N", 0.0014, 0.838, 0.0121], ["N", 0.0039, 0.3361, 0.0127], ["Ga", 0.1669, 0.6672, 0.0508], ["Ga", 0.3335, 0.9994, 0.0508], ["Ga", 0.1671, 0.1674, 0.0511], ["Ga", 0.3315, 0.5004, 0.0517], ["Ga", 0.5004, 0.8335, 0.0508], ["Ga", 0.5005, 0.3314, 0.0516], ["Ga", 0.6694, 0.6694, 0.0512], ["Ga", 0.8333, 0.0009, 0.0508], ["Ga", 0.6668, 0.1665, 0.0508], ["Ga", 0.833, 0.4996, 0.0506], ["Ga", 0.0008, 0.8344, 0.0506], ["Ga", 0.0003, 0.3335, 0.0509], ["N", 0.0, 0.5, 0.0638], ["N", 0.1667, 0.8333, 0.0638], ["N", 0.0, 0.0, 0.0638], ["N", 0.1667, 0.3333, 0.0638], ["N", 0.3333, 0.6667, 0.0638], ["N", 0.3333, 0.1667, 0.0638], ["N", 0.5, 0.5, 0.0638], ["N", 0.6667, 0.8333, 0.0638], ["N", 0.5, 0.0, 0.0638], ["N", 0.6667, 0.3333, 0.0638], ["N", 0.8333, 0.6667, 0.0638], ["N", 0.8333, 0.1667, 0.0638], ["Ga", 0.0, 0.5, 0.1023], ["Ga", 0.1667, 0.8333, 0.1023], ["Ga", 0.0, 0.0, 0.1023], ["Ga", 0.1667, 0.3333, 0.1023], ["Ga", 0.3333, 0.6667, 0.1023], ["Ga", 0.3333, 0.1667, 0.1023], ["Ga", 0.5, 0.5, 0.1023], ["Ga", 0.6667, 0.8333, 0.1023], ["Ga", 0.5, 0.0, 0.1023], ["Ga", 0.6667, 0.3333, 0.1023], ["Ga", 0.8333, 0.6667, 0.1023], ["Ga", 0.8333, 0.1667, 0.1023], ["N", 0.1667, 0.6667, 0.1149], ["N", 0.3333, 1.0, 0.1149], ["N", 0.1667, 0.1667, 0.1149], ["N", 0.3333, 0.5, 0.1149], ["N", 0.5, 0.8333, 0.1149], ["N", 0.5, 0.3333, 0.1149], ["N", 0.6667, 0.6667, 0.1149], ["N", 0.8333, 1.0, 0.1149], ["N", 0.6667, 0.1667, 0.1149], ["N", 0.8333, 0.5, 0.1149], ["N", 0.0, 0.8333, 0.1149], ["N", 1.0, 0.3333, 0.1149], ["Ga", 0.1667, 0.6667, 0.1535], ["Ga", 0.3333, 1.0, 0.1535], ["Ga", 0.1667, 0.1667, 0.1535], ["Ga", 0.3333, 0.5, 0.1535], ["Ga", 0.5, 0.8333, 0.1535], ["Ga", 0.5, 0.3333, 0.1535], ["Ga", 0.6667, 0.6667, 0.1535], ["Ga", 0.8333, 1.0, 0.1535], ["Ga", 0.6667, 0.1667, 0.1535], ["Ga", 0.8333, 0.5, 0.1535], ["Ga", 0.0, 0.8333, 0.1535], ["Ga", 1.0, 0.3333, 0.1535], ["N", 0.0, 0.5, 0.1661], ["N", 0.1667, 0.8333, 0.1661], ["N", 0.0, 0.0, 0.1661], ["N", 0.1667, 0.3333, 0.1661], ["N", 0.3333, 0.6667, 0.1661], ["N", 0.3333, 0.1667, 0.1661], ["N", 0.5, 0.5, 0.1661], ["N", 0.6667, 0.8333, 0.1661], ["N", 0.5, 0.0, 0.1661], ["N", 0.6667, 0.3333, 0.1661], ["N", 0.8333, 0.6667, 0.1661], ["N", 0.8333, 0.1667, 0.1661], ["Ga", 0.0, 0.5, 0.2047], ["Ga", 0.1667, 0.8333, 0.2047], ["Ga", 0.0, 0.0, 0.2047], ["Ga", 0.1667, 0.3333, 0.2047], ["Ga", 0.3333, 0.6667, 0.2047], ["Ga", 0.3333, 0.1667, 0.2047], ["Ga", 0.5, 0.5, 0.2047], ["Ga", 0.6667, 0.8333, 0.2047], ["Ga", 0.5, 0.0, 0.2047], ["Ga", 0.6667, 0.3333, 0.2047], ["Ga", 0.8333, 0.6667, 0.2047], ["Ga", 0.8333, 0.1667, 0.2047], ["N", 0.1667, 0.6667, 0.2173], ["N", 0.3333, 1.0, 0.2173], ["N", 0.1667, 0.1667, 0.2173], ["N", 0.3333, 0.5, 0.2173], ["N", 0.5, 0.8333, 0.2173], ["N", 0.5, 0.3333, 0.2173], ["N", 0.6667, 0.6667, 0.2173], ["N", 0.8333, 1.0, 0.2173], ["N", 0.6667, 0.1667, 0.2173], ["N", 0.8333, 0.5, 0.2173], ["N", 0.0, 0.8333, 0.2173], ["N", 1.0, 0.3333, 0.2173], ["H", 0.3333, 1.0, 0.2374], ["H", 0.1667, 0.1667, 0.2374], ["H", 0.3333, 0.5, 0.2374], ["H", 0.5, 0.8333, 0.2374], ["H", 0.6667, 0.6667, 0.2374], ["H", 0.6667, 0.1667, 0.2374], ["H", 0.8333, 0.5, 0.2374], ["H", 0.0, 0.8333, 0.2374], ["H", 1.0, 0.3333, 0.2374], ["Zn", 0.3885, 0.2546, 0.7116], ["O", 0.4233, 0.4504, 0.8233], ["O", 0.043, 0.9352, 0.6854], ["Mg", 0.8988, 0.3066, 0.8935], ["Zn", 0.6709, 0.8692, 0.7209], ["Zn", 0.8538, 0.8865, 0.6699], ["O", 0.3309, 0.1628, 0.5887], ["Zn", 0.8281, 0.3556, 0.9466], ["O", 0.3433, 0.5143, 0.6474], ["O", 0.8016, 0.6317, 0.5896], ["O", 0.4807, 0.8361, 0.6436], ["Zn", 0.0496, 0.5202, 0.6531], ["O", 0.8219, 0.1635, 0.5896], ["Mg", 0.8886, 0.7507, 0.749], ["Zn", 0.0497, 0.8606, 0.811], ["O", 0.0241, 0.9194, 0.7734], ["O", 0.7499, 0.5804, 0.7759], ["O", 0.2209, 0.0972, 0.7277], ["Zn", 0.5302, 0.5625, 0.8889], ["Zn", 0.7687, 0.4299, 0.7247], ["O", 0.2989, 0.9838, 0.6427], ["O", 0.0123, 0.0382, 0.964], ["O", 0.126, 0.504, 0.739], ["Mg", 0.2554, 0.4348, 0.8443], ["Zn", 0.7262, 0.9644, 0.8838], ["O", 0.8392, 0.0253, 0.645], ["O", 0.8625, 0.6807, 0.963], ["Mg", 0.8121, 0.4956, 0.878], ["O", 0.5, 0.9858, 0.9631], ["O", 0.4944, 0.997, 0.5903], ["Zn", 0.4974, 0.3272, 0.6037], ["Zn", 0.4161, 0.6102, 0.8014], ["O", 0.8128, 0.1207, 0.8282], ["Mg", 0.1067, 0.6356, 0.7149], ["O", 0.1659, 0.6854, 0.6373], ["O", 0.9624, 0.2145, 0.764], ["O", 0.1062, 0.5027, 0.6878], ["O", 0.1562, 0.8269, 0.9628], ["Zn", 0.4634, 0.4325, 0.6564], ["O", 0.9465, 0.7985, 0.917], ["O", 0.1613, 0.1665, 0.6419], ["Zn", 0.0328, 0.0582, 0.7118], ["Zn", 0.1755, 0.3336, 0.896], ["Zn", 0.995, 0.3464, 0.7125], ["O", 0.3318, 0.6617, 0.5896], ["O", 0.8485, 0.4924, 0.644], ["O", 0.9322, 0.6072, 0.7353], ["O", 0.0492, 0.3553, 0.9193], ["Zn", 0.7945, 0.3113, 0.6609], ["Zn", 0.7161, 0.6794, 0.802], ["Zn", 0.0133, 0.1886, 0.6565], ["Zn", 0.5966, 0.1354, 0.7101], ["O", 0.5101, 0.3141, 0.6401], ["O", 0.398, 0.0204, 0.9182], ["Zn", 0.9544, 0.2336, 0.8031], ["Mg", 0.9965, 0.6389, 0.9392], ["O", 0.9014, 0.9755, 0.8687], ["O", 0.0051, 0.02, 0.5881], ["Zn", 0.7591, 0.6926, 0.9334], ["O", 0.0571, 0.3383, 0.8636], ["O", 0.0041, 0.502, 0.9642], ["Zn", 0.7717, 0.7572, 0.8557], ["O", 0.0503, 0.225, 0.6954], ["O", 0.9669, 0.3253, 0.6422], ["O", 0.3365, 0.6654, 0.9628], ["Zn", 0.6772, 0.0126, 0.9469], ["Zn", 0.5205, 0.5359, 0.7208], ["O", 0.571, 0.9797, 0.8633], ["Mg", 0.8783, 0.4951, 0.7753], ["O", 0.2363, 0.9205, 0.8075], ["O", 0.7289, 0.9715, 0.7748], ["O", 0.1261, 0.2472, 0.8191], ["O", 0.3204, 0.6541, 0.8327], ["Zn", 0.0253, 0.8852, 0.9514], ["Zn", 0.0006, 0.9684, 0.8985], ["O", 0.6043, 0.7504, 0.8166], ["Zn", 0.8308, 0.4871, 0.605], ["O", 0.9224, 0.8363, 0.6372], ["O", 0.2435, 0.8061, 0.6973], ["Zn", 0.6632, 0.1558, 0.6076], ["Mg", 0.1626, 0.5016, 0.945], ["Zn", 0.2072, 0.1992, 0.9478], ["O", 0.6631, 0.3204, 0.5897], ["Zn", 0.2147, 0.0581, 0.765], ["O", 0.7956, 0.3227, 0.8635], ["Zn", 0.1122, 0.6382, 0.889], ["O", 0.5704, 0.5977, 0.9265], ["O", 0.6678, 0.8438, 0.6827], ["Mg", 0.4192, 0.0953, 0.8082], ["Zn", 0.8573, 0.9466, 0.6125], ["Zn", 0.4882, 0.1518, 0.9474], ["O", 0.3431, 0.4466, 0.8788], ["O", 0.4414, 0.1292, 0.6941], ["O", 0.8339, 0.1835, 0.9633], ["Zn", 0.3294, 0.6044, 0.7472], ["O", 0.3653, 0.7363, 0.776], ["Zn", 0.299, 0.8163, 0.6604], ["Zn", 0.1684, 0.1691, 0.605], ["Zn", 0.8244, 0.6469, 0.6454], ["O", 0.6684, 0.8407, 0.9619], ["O", 0.1649, 0.3393, 0.5902], ["O", 0.4819, 0.4894, 0.59], ["Zn", 0.5203, 0.6967, 0.6586], ["Zn", 0.2267, 0.4245, 0.6808], ["O", 0.0049, 0.6027, 0.8609], ["O", 0.6518, 0.3124, 0.9625], ["Zn", 0.5415, 0.399, 0.8423], ["Zn", 0.4978, 0.6804, 0.9478], ["Zn", 0.9132, 0.011, 0.7644], ["Mg", 0.6593, 0.9827, 0.6574], ["O", 0.8614, 0.9021, 0.7306], ["Zn", 0.9867, 0.3177, 0.6048], ["O", 0.1921, 0.3532, 0.9636], ["Zn", 0.1182, 0.9727, 0.6487], ["O", 0.9975, 0.4935, 0.5888], ["O", 0.8753, 0.7709, 0.8252], ["Zn", 0.4851, 0.009, 0.8902], ["O", 0.9801, 0.4343, 0.801], ["O", 0.79, 0.2989, 0.701], ["O", 0.5733, 0.4011, 0.7288], ["O", 0.5122, 0.6878, 0.7318], ["O", 0.34, 0.1677, 0.9643], ["O", 0.1744, 0.8326, 0.5868], ["O", 0.7765, 0.0934, 0.9128], ["O", 0.6205, 0.017, 0.733], ["Mg", 0.7611, 0.1544, 0.7587], ["Zn", 0.315, 0.9887, 0.605], ["Zn", 0.5757, 0.3559, 0.7667], ["Zn", 0.1078, 0.4165, 0.7726], ["O", 0.6214, 0.7642, 0.876], ["Zn", 0.6766, 0.9493, 0.8115], ["O", 0.5323, 0.2298, 0.8342], ["Zn", 0.3172, 0.8477, 0.9418], ["O", 0.6639, 0.8246, 0.5919], ["Zn", 0.2264, 0.9627, 0.7022], ["Mg", 0.1613, 0.6687, 0.6012], ["Zn", 0.4928, 0.8305, 0.6058], ["Zn", 0.3215, 0.498, 0.6093], ["Zn", 0.2988, 0.3096, 0.7978], ["O", 0.1855, 0.6759, 0.9214], ["Zn", 0.4929, 0.7617, 0.8506], ["Zn", 0.5282, 0.9025, 0.7664], ["O", 0.3873, 0.2101, 0.7805], ["Zn", 0.9861, 0.1478, 0.8486], ["O", 0.3884, 0.4121, 0.6935], ["Zn", 0.9705, 0.4366, 0.8409], ["O", 0.8693, 0.4683, 0.9143], ["O", 0.6342, 0.6214, 0.6434], ["O", 0.1132, 0.1474, 0.914], ["O", 0.6403, 0.1423, 0.6464], ["Mg", 0.4663, 0.1437, 0.6559], ["Zn", 0.9641, 0.1714, 0.937], ["O", 0.6723, 0.5444, 0.8669], ["Mg", 0.651, 0.6491, 0.605], ["O", 0.3005, 0.4579, 0.7755], ["Zn", 0.3217, 0.8035, 0.8091], ["Mg", 0.6653, 0.1656, 0.8421], ["O", 0.7312, 0.3167, 0.76], ["O", 0.5193, 0.9897, 0.8035]]}, "definitions": "The barrier for holes is the channel's valence edge less the insulator's, and that for electrons is the insulator's conduction edge less the channel's. By our own rule, the glass's valence edge passes over one filled level for every 20 anions, which in oxides usually puts it 0.2 to 0.7 eV under the highest, and with nitrogen can put it further. Its conduction edge passes over up to as many empty levels that are spread over fewer than ten atoms.", "run_times": ["r²SCAN and HSE06 on the channel's crystal (4 atoms): 11 s on 16 vCPUs (Intel Xeon).", "melt, quench and vibrations of the glass with PET-MAD, 6 runs (140 atoms): 1,102 to 3,442 s each on 4 vCPUs (AMD EPYC, Intel Xeon).", "r²SCAN relaxation of the glass in the DFT code, 6 runs (140 atoms): 348 to 850 s each on 16 vCPUs (Intel Xeon).", "levels of the glass in the DFT code, once with HSE06 and twice with dielectric-dependent PBE0, 6 runs (140 atoms): 818 to 3,682 s each on 16 vCPUs (Intel Xeon).", "melt and quench of the insulator on the channel with PET-MAD, 10 runs (327 atoms): 1,669 to 2,288 s each on 16 vCPUs (AMD EPYC).", "r²SCAN relaxation of the stack in the DFT code, 10 runs (417 atoms): 431 to 1,272 s each on 16 vCPUs (Intel Xeon)."]}